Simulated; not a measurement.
{"formula": "VO2F", "space_group": "Cc", "property": "infrared spectrum", "method": {"name": "r²SCAN, from the harmonic vibrations at Γ and the Born charges", "program": "dft", "known_error": "In our tests of r²SCAN on 200 measured infrared and Raman lines of 41 crystals, half of the frequencies were within 1.6% and nine in ten within 7%, soft ones worst, but no intensity was compared with a measurement."}, "notes": ["By symmetry, the optical modes are 10A′ + 11A″, seen in both Raman and infrared spectra.", "Only a few kinds of bond are examined in naming a mode's motion, so it may also stretch others.", "The lines are at their harmonic, transverse frequencies. Stability away from Γ wasn't calculated. Intensities are areas, averaged over directions and for a mole of the formula as it's written. A relative one has the largest as 100. Brackets give the direction of the field that is absorbed. Only the main shares of the kinetic energy are given.", "The remaining notes are on the crystal's structure and ground state.", "The gap in r²SCAN is typically 20 to 30% too narrow, by our tests."], "values": {"infrared_active_lines": 21, "strongest_line_cm-1": 611, "its_intensity_km_per_mol": 1331, "total_intensity_km_per_mol": 6776, "highest_polar_longitudinal_frequency_cm-1": 1049, "lines": [{"frequency_cm-1": 81, "symmetry": "A′ (⊥ b)", "relative_intensity": 0, "raman_active": true, "kinetic_energy": "F 49%, O 47%"}, {"frequency_cm-1": 98, "symmetry": "A″ (∥ b)", "relative_intensity": 0, "raman_active": true, "kinetic_energy": "O 85%"}, {"frequency_cm-1": 166, "symmetry": "A′ (⊥ b)", "relative_intensity": 24, "raman_active": true, "kinetic_energy": "F 45%, O 41%"}, {"frequency_cm-1": 187, "symmetry": "A″ (∥ b)", "relative_intensity": 0, "raman_active": true, "kinetic_energy": "V 50%, O 39%"}, {"frequency_cm-1": 187, "symmetry": "A′ (⊥ b)", "relative_intensity": 70, "raman_active": true, "kinetic_energy": "O 56%, V 24%, F 20%"}, {"frequency_cm-1": 253, "symmetry": "A″ (∥ b)", "relative_intensity": 8, "raman_active": true, "kinetic_energy": "F 59%, O 22%, V 19%"}, {"frequency_cm-1": 271, "symmetry": "A′ (⊥ b)", "relative_intensity": 41, "raman_active": true, "kinetic_energy": "O 77%, V 16%"}, {"frequency_cm-1": 273, "symmetry": "A″ (∥ b)", "relative_intensity": 1, "raman_active": true, "kinetic_energy": "F 70%, O 27%"}, {"frequency_cm-1": 293, "symmetry": "A″ (∥ b)", "relative_intensity": 40, "raman_active": true, "kinetic_energy": "O 51%, V 44%"}, {"frequency_cm-1": 371, "symmetry": "A′ (⊥ b)", "relative_intensity": 14, "raman_active": true, "kinetic_energy": "F 55%, O 35%"}, {"frequency_cm-1": 374, "symmetry": "A′ (⊥ b)", "relative_intensity": 17, "raman_active": true, "kinetic_energy": "O 43%, V 38%, F 19%"}, {"frequency_cm-1": 387, "symmetry": "A″ (∥ b)", "relative_intensity": 0, "raman_active": true, "kinetic_energy": "O 65%, F 24%"}, {"frequency_cm-1": 406, "symmetry": "A″ (∥ b)", "relative_intensity": 7, "raman_active": true, "kinetic_energy": "O 67%, F 26%"}, {"frequency_cm-1": 407, "symmetry": "A′ (⊥ b)", "relative_intensity": 3, "raman_active": true, "kinetic_energy": "O 59%, F 38%"}, {"frequency_cm-1": 454, "symmetry": "A′ (⊥ b)", "relative_intensity": 36, "raman_active": true, "kinetic_energy": "V 39%, O 34%, F 27%"}, {"frequency_cm-1": 456, "symmetry": "A″ (∥ b)", "relative_intensity": 27, "raman_active": true, "kinetic_energy": "F 67%, O 21%"}, {"frequency_cm-1": 518, "symmetry": "A″ (∥ b)", "relative_intensity": 0, "raman_active": true, "kinetic_energy": "V 67%, O 32%"}, {"frequency_cm-1": 611, "symmetry": "A′ (⊥ b)", "relative_intensity": 100, "raman_active": true, "kinetic_energy": "O 67%, V 31%", "motion": "stretches V–O"}, {"frequency_cm-1": 876, "symmetry": "A″ (∥ b)", "relative_intensity": 58, "raman_active": true, "kinetic_energy": "O 77%, V 20%", "motion": "stretches V–O"}, {"frequency_cm-1": 934, "symmetry": "A′ (⊥ b)", "relative_intensity": 61, "raman_active": true, "kinetic_energy": "O 79%, V 21%", "motion": "stretches V–O"}, {"frequency_cm-1": 1047, "symmetry": "A″ (∥ b)", "relative_intensity": 0, "raman_active": true, "kinetic_energy": "O 83%, V 16%", "motion": "stretches V–O"}]}, "structure": {"cell": {"a": 8.98, "b": 4.993, "c": 5.162, "beta": 122.59}, "sites": [["V", "4a", 0, 0.2336, 0], ["O", "4a", -0.0011, 0.0371, 0.7016], ["O", "4a", 0.2006, 0.3321, 0.1955], ["F", "4a", 0.4137, 0.0355, 0.6915]], "relaxed_in": "r²SCAN", "starting_structure": "a calculated one from the Materials Project"}, "ground_state": {"method": "r²SCAN", "program": "dft", "energy_above_hull_meV_per_atom": 4, "magnetic_order": "none"}, "notes_on_the_results": {"notes": ["The Born charges, as means over directions and each element's atoms, are 6.00 for V, −2.21 for O and −1.57 for F. A line's dipole needn't follow from the mean Born charges, since their principal values run from 4.28 to 7.79 for V, from −7.14 to −0.63 for O and from −3.22 to −0.70 for F."]}, "run_times": {"this_property": ["r²SCAN DFPT Γ-point phonons, permittivity and Born charges with their ground state (8 atoms, 144 k-points, further k-points of its own for the field's response): 34 s on 16 vCPUs (AMD EPYC)."]}}